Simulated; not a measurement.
{"formula": "C11H11NO5Zn", "space_group": "P2_1", "property": "effective masses", "method": {"name": "r²SCAN+rVV10 without spin–orbit coupling or phonons, as the bare bands' conductivity masses, averaged over each edge's carriers at 300 K", "program": "The DFT code and BoltzTraP2 26.3.1"}, "notes": ["The layers lie in the bc plane.", "A carrier's mass is the harmonic mean over directions.", "The distance to the next band is the least at one k-point, among the states within 0.1 eV of the edge.", "A density-of-states mass gives the effective density of states at 300 K, and can lie under the conductivity mass where a band isn't parabolic.", "Values are capped at 50 mₑ. A heavier mass is only rough, and the interpolation's noise can make it far too light.", "Coordinates of k are in the reciprocal axes of the conventional cell.", "The remaining notes are on the crystal's structure and ground state.", "The gap in r²SCAN+rVV10 is typically 20 to 30% too narrow, by our tests."], "caution": "Some of these results are doubtful; see the notes after them.", "values": {"electron_mass_mₑ": 19, "electron_masses_by_direction_mₑ": {"along b": 11, "at 14° from c": 22, "at 14° from the normal to the bc plane": "over 50"}, "electron_mass_within_layers_mₑ": 14, "electron_density_of_states_mass_mₑ": 16, "effective_density_of_conduction_states_at_300_K_per_cm3": 1.5e+21, "conduction_bottom_at": "zone-boundary point k = (0.5, 0.5, 0)", "distance_to_the_next_conduction_band_eV": 0.0, "hole_mass_mₑ": 10, "hole_masses_by_direction_mₑ": {"along b": 4.2, "at 18° from a": 24, "at 18° from the normal to the ab plane": "over 50"}, "hole_mass_within_layers_mₑ": 7.8, "hole_density_of_states_mass_mₑ": 8.4, "effective_density_of_valence_states_at_300_K_per_cm3": 6.1e+20, "valence_top_at": "zone-boundary point k = (0.5, 0, 0)", "distance_to_the_next_valence_band_eV": 0.04}, "structure": {"cell": {"a": 8.218, "b": 6.269, "c": 11.155, "beta": 103.94}, "sites": [["N", "2a", 0.2625, 0.0006, 0.1694], ["H", "2a", 0.0434, 0.535, 0.4658], ["H", "2a", 0.1311, 0.4954, 0.2683], ["H", "2a", 0.2636, 0.0782, 0.9856], ["H", "2a", 0.3031, 0.3285, 0.1503], ["H", "2a", 0.3192, 0.8804, 0.2267], ["H", "2a", 0.3853, 0.043, 0.6292], ["H", "2a", 0.4849, 0.1864, 0.2265], ["H", "2a", 0.4125, 0.1609, 0.8173], ["H", "2a", 0.4576, 0.7844, 0.9622], ["H", "2a", 0.4803, 0.0092, 0.4367], ["H", "2a", 0.4475, 0.4538, 0.9143], ["Zn", "2a", 0.0147, 0.9687, 0.1708], ["C", "2a", 0.1386, 0.421, 0.4574], ["C", "2a", 0.1418, 0.7822, 0.9883], ["C", "2a", 0.1423, 0.3088, 0.672], ["C", "2a", 0.1893, 0.3992, 0.3482], ["C", "2a", 0.2073, 0.2917, 0.5588], ["C", "2a", 0.2816, 0.9382, 0.0458], ["C", "2a", 0.311, 0.2489, 0.3393], ["C", "2a", 0.3495, 0.2025, 0.2171], ["C", "2a", 0.3318, 0.1444, 0.551], ["C", "2a", 0.3841, 0.1249, 0.4423], ["C", "2a", 0.452, 0.8375, 0.0543], ["O", "2a", 0.0176, 0.7596, 0.0354], ["O", "2a", 0.0111, 0.4232, 0.6635], ["O", "2a", 0.1575, 0.6821, 0.8939], ["O", "2a", 0.2113, 0.2137, 0.7698], ["O", "2a", 0.4678, 0.6655, 0.1389]], "relaxed_in": "r²SCAN+rVV10", "starting_structure": "a measured one from the Crystallography Open Database"}, "ground_state": {"method": "r²SCAN+rVV10", "program": "dft", "energy_above_hull_meV_per_atom": 170, "magnetic_order": "none"}, "notes_on_the_results": {"notes": ["Electrons, whose edge lies at the zone-boundary point k = (0.5, 0.5, 0): 10.6 mₑ along b, 21.8 at 14° from c and 51 at 14° from the normal to the bc plane, with a harmonic mean of 18.8. Within the layers the mass runs from 10.6 mₑ along b to 22.6 along c, with a harmonic mean of 14.4. Their density-of-states mass, with all bands and valleys, is 15.6 mₑ. Two bands meet at the edge, to within 5 meV.", "Holes, whose edge lies at the zone-boundary point k = (0.5, 0, 0): 4.21 mₑ along b, 23.5 at 18° from a and 130 at 18° from the normal to the ab plane, with a harmonic mean of 10.4. Within the layers the mass runs from 4.21 mₑ along b to 58 along c, with a harmonic mean of 7.85, or 7.76 with the heavier counted as 50. Their density-of-states mass, with all bands and valleys, is 8.41 mₑ. At the edge's own wavevector, the next band lies 0.20 eV lower. Among the states within 0.1 eV of the edge, that vertical distance falls to about 0.04 eV.", "HSE06 puts the valence top at zone-boundary point k = (0.5, 0, −0.5), so the holes' masses may differ from these.", "The remaining notes are on the crystal's structure and ground state.", "Its volume ends 6% smaller than in the measured structure from which it began. The calculation leaves out thermal and zero-point expansion."], "on_the_method": {"known_error": "We have no test on bands as narrow as its electrons' and holes', whose masses depend strongly on the functional, and whose real carriers often hop as small polarons."}}, "run_times": {"this_property": ["r²SCAN+rVV10 single point with band energies, 5 runs (58 atoms, 18 k-points): from 11 s (bands at 1 k-point) to 1.9 min (bands at 320 k-points) on 16 vCPUs (AMD EPYC), summing to 5.7 min.", "BoltzTraP2, band interpolation and Boltzmann transport (58 atoms, 10 bands, 186 irreducible k-points): 3 s on 4 vCPUs (Intel Xeon).", "Together these used 91 vCPU-minutes."]}}